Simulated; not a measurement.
{"formula": "Ba2Sr3CaMg2Si4O16", "space_group": "P3m1", "property": "relaxed structure and formation energy", "method": {"name": "r²SCAN", "program": "dft", "known_error": "On oxides and halides in our tests, it missed measured formation enthalpies by 0.07 eV per atom and volumes by 1% on average. Its competing phases and elements may have used one too. Put on one zero, their energies agreed within 0.13 meV per atom in nine of ten, but about one magnetic run in fifty ended in another state."}, "notes": ["A learned potential took the relaxation's first steps, and DFT finished it. No distortion of lower symmetry was looked for, except any that an order of spins or orbitals brings, so the crystal may be unstable against one.", "The hull is built from a list of measured and predicted phases of these elements, in the same method. Most of those were relaxed by a learned potential and then loosely by DFT, which in a few left the potential's cell as it was.", "A label such as Ba1 counts that element's sites, in the structure's order.", "The relaxed crystal is itself among the listed phases, one from the Materials Project.", "The gap in r²SCAN is typically 20 to 30% too narrow, by our tests."], "caution": "Some of these results are doubtful; see the notes after them.", "values": {"formation_energy_eV_per_atom": -3.26, "energy_above_hull_meV_per_atom": 7, "cohesive_energy_eV_per_atom": 6.09, "band_gap_eV": 5.74, "density_g_per_cm3": 4.56, "volume_Å3_per_atom": 12.93, "magnetic_order": "none", "dimensions_of_bonding": 3, "is_polar": true, "nearest_neighbours_Å": {"Si–O": 1.6, "Mg–O": 2.06, "Ca–O": 2.26, "Sr–O": 2.34, "Ba–O": 2.77}, "neighbours": {"Ba1 and Ba2": "12 O (6 at 2.77 to 2.81 and 6 at 3.16 Å)", "Sr1, Sr2 and Sr3": "10 O (1 at 2.34 to 2.39 and 9 at 2.74 to 2.82 Å)", "Ca": "10 O (1 at 2.26, 6 at 2.74 and 3 at 2.78 Å)", "Mg1 and Mg2": "6 O at 2.06 to 2.08 Å [MgO₆ octahedron]", "Si1, Si2, Si3 and Si4": "4 O at 1.60 to 1.64 Å [SiO₄ tetrahedron, angles 105 to 114°]", "O1, O2 and O3": "1 Si at 1.60 Å, 1 Sr at 2.34 to 2.39 Å and 3 Ba at 3.16 Å", "O4": "1 Si at 1.61 Å, 1 Ca at 2.26 Å and 3 Ba at 3.16 Å", "O5": "1 Si at 1.64 Å, 1 Mg at 2.06 Å, 2 Ca at 2.74 Å, 1 Ba at 2.77 Å and 1 Sr at 2.78 Å", "O6 and O8": "1 Si at 1.64 Å, 1 Mg at 2.08 Å, 3 Sr at 2.74 to 2.82 Å and 1 Ba at 2.78 to 2.81 Å", "O7": "1 Si at 1.64 Å, 1 Mg at 2.06 Å, 2 Sr at 2.74 Å, 1 Ca at 2.78 Å and 1 Ba at 2.81 Å"}, "shortest_distances_of_other_pairs_Å": {"Sr–Si": 2.99, "Ca–Si": 3.0, "Sr–Mg": 3.35, "Ca–Mg": 3.36, "Ba–Mg": 3.43, "Ba–Si": 3.53, "Mg–Si": 3.68, "Sr–Sr": 3.88, "Sr–Ca": 3.88, "Ba–Ca": 3.92, "Ba–Sr": 3.95}, "lowest_mixture_of_other_formulas": [{"formula": "BaSr2MgSi2O8", "space_group": "P-3m1", "share_of_atoms": 0.75, "formation_energy_eV_per_atom": -3.267, "structure_is_from": "the Materials Project"}, {"formula": "BaCa2MgSi2O8", "space_group": "P-3", "share_of_atoms": 0.25, "formation_energy_eV_per_atom": -3.267, "structure_is_from": "the Materials Project"}], "energy_above_that_mixture_meV_per_atom": 7}, "structure": {"cell": {"a": 5.48, "c": 13.924}, "sites": [["Ba", "1a", 0, 0, 0], ["Ba", "1a", 0, 0, 0.4973], ["Sr", "1b", "1/3", "2/3", 0.1703], ["Sr", "1b", "1/3", "2/3", 0.6682], ["Sr", "1c", "2/3", "1/3", 0.8289], ["Ca", "1c", "2/3", "1/3", 0.3314], ["Mg", "1a", 0, 0, 0.2506], ["Mg", "1a", 0, 0, 0.7471], ["Si", "1b", "1/3", "2/3", 0.3853], ["Si", "1b", "1/3", "2/3", 0.8843], ["Si", "1c", "2/3", "1/3", 0.1157], ["Si", "1c", "2/3", "1/3", 0.6093], ["O", "1b", "1/3", "2/3", 0.5], ["O", "1b", "1/3", "2/3", 0.9991], ["O", "1c", "2/3", "1/3", 0.0006], ["O", "1c", "2/3", "1/3", 0.4935], ["O", "3d", 0.175, 0.825, 0.3382], ["O", "3d", 0.1748, 0.8252, 0.8369], ["O", "3d", 0.8248, 0.1752, 0.163], ["O", "3d", 0.8248, 0.1752, 0.6573]], "relaxed_in": "r²SCAN", "before_relaxation": {"source": "a calculated one from the Materials Project", "space_group": "P3m1", "cell": {"a": 5.546, "c": 14.084}, "sites": [["Ba", "1a", 0, 0, 0], ["Ba", "1a", 0, 0, 0.4981], ["Sr", "1b", "1/3", "2/3", 0.169], ["Sr", "1b", "1/3", "2/3", 0.6678], ["Sr", "1c", "2/3", "1/3", 0.8305], ["Ca", "1c", "2/3", "1/3", 0.3334], ["Mg", "1a", 0, 0, 0.2501], ["Mg", "1a", 0, 0, 0.7487], ["Si", "1b", "1/3", "2/3", 0.3847], ["Si", "1b", "1/3", "2/3", 0.8843], ["Si", "1c", "2/3", "1/3", 0.1158], ["Si", "1c", "2/3", "1/3", 0.6116], ["O", "1b", "1/3", "2/3", 0.4992], ["O", "1b", "1/3", "2/3", 0.9991], ["O", "1c", "2/3", "1/3", 0.0009], ["O", "1c", "2/3", "1/3", 0.4957], ["O", "3d", 0.1749, 0.8251, 0.3379], ["O", "3d", 0.1749, 0.8251, 0.8375], ["O", "3d", 0.8249, 0.1751, 0.1625], ["O", "3d", 0.8247, 0.1753, 0.6592]]}}, "notes_on_the_results": {"notes": ["Through its 12 O, Ba1 shares faces with 6 Sr and 2 Mg, edges with 6 Ba and 6 Si, and corners with 3 Sr and 3 Ca. Through its 12 O, Ba2 shares faces with 3 Sr, 3 Ca and 2 Mg, edges with 6 Ba and 6 Si, and corners with 6 Sr. Through its 10 O, Sr1 shares faces with 3 Ba, 3 Ca, 3 Mg and 1 Si, edges with 3 Si, and corners with 3 Ba, 6 Sr and 1 Si. Through their 10 O, Sr2 and Sr3 each share faces with 3 Ba, 3 Sr, 3 Mg and 1 Si, edges with 3 Si, and corners with 3 Ba, 6 Sr and 1 Si. Through its 10 O, Ca shares faces with 3 Ba, 3 Sr, 3 Mg and 1 Si, edges with 3 Si, and corners with 3 Ba, 6 Ca and 1 Si. Through its 6 O, Mg1 shares faces with 2 Ba, 3 Sr and 3 Ca, and corners with 6 Si. Through its 6 O, Mg2 shares faces with 2 Ba and 6 Sr, and corners with 6 Si. Through its 4 O, each Si shares faces with 0 to 1 Sr and 0 to 1 Ca, edges with 3 Ba, 0 to 3 Sr and 0 to 3 Ca, and corners with 0 to 1 Sr, 0 to 1 Ca and 3 Mg.", "The formation energy is relative to bcc Ba, fcc Sr (ferromagnetic in r²SCAN, unlike the real metal; the moments lower that metal by about 8 meV per Sr atom), fcc Ca, hcp Mg, diamond Si and O₂ molecules.", "Another structure of this formula, one from the Materials Project in space group Pm, is level with the crystal, and has nearly the same volume.", "No moments survive from a start with parallel spins.", "Whether the band gap is direct is left open, since the calculated cell is nearly 2 copies of a smaller one, whose bands it folds together."]}, "run_times": {"relaxation_and_ground_state": ["The learned potential PET-MAD, first guess at the structure, which DFT may not use (28 atoms): 15 s on 4 vCPUs (AMD EPYC).", "r²SCAN single point, 2 runs (28 atoms): 22 s (144 k-points) and 45 s (36 k-points, spin-polarised) on 4 vCPUs.", "r²SCAN relaxation (28 atoms, 36 k-points, 5 steps): 20 s on 4 vCPUs (AMD EPYC 9R45).", "r²SCAN single point with band energies (28 atoms, 36 k-points, bands at 34 k-points): 17 s on 16 vCPUs (AMD EPYC).", "r²SCAN single point with band energies (28 atoms, 36 k-points, bands at 8 k-points): 25 s on 4 vCPUs (AMD EPYC).", "Together these used 13 vCPU-minutes."]}}